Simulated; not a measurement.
{"formula": "Ti12Sb3Te", "space_group": "Pmmm", "property": "magnetic moments under pressure", "method": {"name": "r²SCAN, from cells of slightly less and more volume with the shape and atoms relaxed, at 0 K", "program": "dft", "known_error": "In our tests of r²SCAN on three strongly magnetic metals, the net moment's fall with pressure was within 12% of the measured one in two of them, but three times too small in YFe₂, and in 29 crystals whose d ln m/d ln V was 1 or more, another meta-GGA found no magnetic order in half, and typically differed by a factor of two in the rest."}, "notes": ["The values leave out spin–orbit coupling.", "The remaining notes are on the crystal's structure and ground state.", "r²SCAN can give a metal moments that are too large, or that the real one lacks, and can choose the wrong order."], "values": {"log_moment_slope_with_log_volume": 1.76, "hydrostatic_bulk_modulus_GPa": 119}, "structure": {"cell": {"a": 5.223, "b": 5.218, "c": 10.43}, "sites": [["Ti", "2m", 0, 0.25, 0], ["Ti", "2n", 0, 0.2473, 0.5], ["Ti", "2s", 0.5, 0, 0.1251], ["Ti", "2s", 0.5, 0, 0.3739], ["Ti", "4x", 0.2492, 0.5, 0.2512], ["Sb", "1f", 0.5, 0.5, 0], ["Sb", "2q", 0, 0, 0.2507], ["Te", "1h", 0.5, 0.5, 0.5]], "relaxed_in": "r²SCAN", "starting_structure": "a guess, made by putting other elements into another crystal's structure, and relaxing or resizing it with learned potentials"}, "ground_state": {"method": "r²SCAN", "program": "dft", "energy_above_hull_meV_per_atom": 18, "magnetic_order": "ferromagnetic"}, "notes_on_the_results": {"notes": ["With 2% less and more volume (steps of 0.02 in ln V), and the shape and atoms relaxed, in the same magnetic order, the pressure changes by +2.46 and −2.28 GPa, which is a bulk modulus of 119 GPa. Each 1% of volume changes a by 0.34%, b by 0.33% and c by 0.33%.", "The integral of the spin density's size, which is 0.62 μB per atom, changes by −3.85% when squeezed and by +3.18% when stretched, so d ln m/d ln V is 1.76. The net moment changes by −0.347 and +0.281 μB per formula unit."]}, "run_times": {"this_property": ["r²SCAN relaxation in a fixed cell, 6 runs (16 atoms, 294 k-points, spin-polarised): from 91 s (3 steps) to 3.1 min (4 steps) on 16 vCPUs (Intel Xeon), summing to 11 min."]}}